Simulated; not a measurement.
{"formula": "Nd3Ru2Ge2", "space_group": "Pbcm", "property": "Bader charges", "method": {"name": "r²SCAN, with Bader's analysis of the density", "program": "our DFT code", "known_error": "In our tests on ten compounds of lanthanides with 4f in the core, our DFT code's charge on the lanthanide was 0.03 to 0.08 e higher than VASP's, and no other element's differed by more."}, "notes": ["Sites are numbered by element in the order of the structure's list, and are given only where an element's atoms differ by 0.05 e or more.", "A Bader charge is not an oxidation state: in a salt it's usually smaller, and in an alloy it also counts how the atoms share the space.", "Our own script averages the atoms' charges, and gives any maximum of the density on a bond between two like atoms of a non-metal or metalloid to those atoms.", "Electrons between the atoms, as in an electride, count as an atom's unless the density has a maximum there.", "The remaining notes are on the crystal's structure and ground state.", "Nd is calculated as trivalent, with its 4f electrons held in the core, so their moment and levels are left out. Its PAW file is pslibrary's, regenerated with an added f projector that was set by agreement with VASP."], "structure": {"cell": {"a": 5.721, "b": 7.938, "c": 13.681}, "sites": [["Nd", "4d", 0.1283, 0.2364, 0.25], ["Nd", "8e", 0.349, 0.5966, 0.0986], ["Ru", "8e", 0.147, 0.53, 0.5898], ["Ge", "4c", 0.1133, 0.25, 0], ["Ge", "4d", 0.3625, 0.8884, 0.25]], "relaxed_in": "r²SCAN", "starting_structure": "a calculated one from the Materials Project"}, "values": {"mean_charges_e": {"Nd": 1.35, "Ru": -1.1, "Ge": -0.92}, "charges_of_unlike_sites_e": {"Ge1": -0.56, "Ge2": -1.28}, "mean_basin_volumes_Å3": {"Nd": 21.0, "Ru": 22.7, "Ge": 23.4}}, "ground_state": {"method": "r²SCAN", "program": "our DFT code", "energy_above_hull_meV_per_atom": 0, "magnetic_order_without_4f_moments": "none"}, "run_times": {"this_property": ["Our DFT code, r²SCAN single point with Bader charges (28 atoms, 140 k-points): 65 s on 16 vCPUs (AMD EPYC)."]}}